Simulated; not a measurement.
{"subject": "Diffusion of one Cu adatom on monolayer 1T-PtS₂", "series": ["Adatoms on monolayer 1T-PtS₂, in which the adatom changes", "Cu adatoms on free-standing monolayers, in which the monolayer changes"], "substrate": "The cell has Pt₁₆S₃₂ and one adatom, in 14.09 × 14.09 Å at 60°, and is 18.0 Å high. The sheet is free-standing, with no atom held, and its unstrained r²SCAN+rVV10 lattice constant is 3.523 Å. The clean slab was relaxed in each semilocal method, also from one random shake, which found nothing lower by over 0.02 eV.", "method": {"r²SCAN+rVV10": "Plane-wave PAW in the DFT code, with a cutoff of 570 eV (the middle of a smooth one), 2 × 2 k-points centred on Γ, Gaussian smearing of 0.01 eV extrapolated to zero, and a dipole correction. Spin is collinear, with a free moment. Each site and saddle is converged to 0.03 eV/Å on DFT's own forces, and each saddle's DFT curvature along its path is negative or nearly zero, unless a doubt says otherwise. Forces had an SCF tolerance of 1e-6 eV an atom, which is looser than the default. Each energy had the default, and the program's search for lower electronic states.", "rev-vdW-DF2": "Converged in the same way at its own lattice constant (+0.8%), with a cutoff of 420 eV. Its points began at r²SCAN+rVV10's, and it had no search of its own for other sites or paths.", "PBEsol": "Converged in the same way at its own lattice constant (+0.3%), with a cutoff of 420 eV. Its points began at r²SCAN+rVV10's, and it had no search of its own for other sites or paths.", "HSE06+D3(BJ)": "Single points on r²SCAN+rVV10's structures, at 420 eV, with the search for lower electronic states. D3 has its published weights, under which its coefficients can jump along a path, so the barriers are HSE06's without it. Only each route's highest saddle was repeated.", "search": "The learned potential PET-MAD-S v1.6.0, corrected to this case's 33 r²SCAN+rVV10 points, proposed the structures. From 8 unlike places it found 2 sites and traced 2 paths between sites. Exchange with the surface's atoms isn't covered. Every energy here is DFT's, but which sites a saddle joins, and the stability of each point in other directions, rest on that corrected potential.", "left_out": "The energies have no zero-point or thermal part, and no spin–orbit coupling. The cell is neutral, and the surface has no defects but those named."}, "known_errors": ["Against 87 measured barriers on flat faces, mostly of metals, r²SCAN+rVV10's median error is 26% (0.08 eV), more often too high than too low, which misses our mark of 20%. Between cases that share an adatom or a substrate and differ by over 0.1 eV, it has the right order in 169 of 186 pairs, with a mean error of 47% of the mean difference. The measurements have errors too, and those of different laboratories sometimes differ severalfold. Only 9 of them aren't on metals (Ge(001), Si(001), TiO2(110), graphene), and there the median error is 31% (0.09 eV), or 26% in PBEsol.", "Against 26 measured adsorption energies of metal atoms, nearly all on metals, r²SCAN+rVV10's median error is 26% (0.53 eV; always guessing the measured median gives 15%), and it binds too strongly in 21. That misses our mark of 10%.", "A harder search from other starts, begun on another potential, was made for 10 random cases of this sort. It changed 1 of 8 barriers by over 0.03 eV (+0.03 eV), and 1 more had a value in only one of the searches. Rearranged structures are only met by chance, and it met one over 0.1 eV below the usual search's lowest in none of those cases. In one its lowest site was 0.4 eV (15%) higher.", "In 5 random cases on sheets, a wider cell changed barriers by a mean of 0.01 eV (2% of their mean size) and at most 0.02 eV, and adsorption energies by a mean of 0.03 eV (1% of their mean size) and at most 0.08 eV. In 1 case the larger cell gave no barrier."], "meanings": "An adsorption energy is from the clean slab and the free atom, and is negative where the atom binds. A barrier for hopping is the highest saddle on the lowest route that was found from the adatom's lowest site to a copy of it, less that site's energy. A structure counts as rearranged, and not as a site, if an atom of the slab has left its place, or if the adatom lies over 2 Å below where it would touch the slab from above (by covalent radii).", "doubts": ["Some of these results are doubtful; see the notes after them."], "energies_eV": {"barrier for hopping, in the easiest direction": {"r²SCAN+rVV10": 0.26, "rev-vdW-DF2": 0.194, "PBEsol": 0.228, "HSE06": 0.213}, "adsorption energy": {"r²SCAN+rVV10": -2.256, "rev-vdW-DF2": -1.906, "PBEsol": -2.267, "HSE06+D3(BJ)": -1.781}}, "agreement_between_methods": ["The barrier for hopping spans 0.066 eV among these 4 methods, or 29% of their mean size.", "The adsorption energy spans 0.486 eV among these 4 methods, or 24% of their mean size.", "They agree on the sign of each energy that more than one of them gives."], "rates_per_second": {"about": "At 25, 100, 250 and 400 °C, for crossing one copy of that saddle from the site that its barrier counts from, by transition-state theory with no tunnelling or recrossing. Every method takes r²SCAN+rVV10's prefactors, which treat the adatom alone, on a held slab, as a quantum harmonic oscillator. The prefactors haven't been checked against measurements, and an error of 0.1 eV in a barrier changes a rate 49-fold at 25 °C and 5.6-fold at 400 °C.", "hopping, in the easiest direction": {"prefactor": "2.1e12, 2.1e12, 2.1e12, 2.1e12 (from vibrations of 3.4, 3.6 and 4.0 THz at the site, and 4.6 and 5.0 THz across the saddle)", "r²SCAN+rVV10": "8.3e7, 6.4e8, 6.5e9, 2.3e10", "rev-vdW-DF2": "1.1e9, 5.0e9, 2.8e10, 7.3e10", "PBEsol": "2.9e8, 1.7e9, 1.3e10, 4.1e10", "HSE06": "5.2e8, 2.8e9, 1.8e10, 5.3e10", "fastest_over_slowest": "13, 7.8, 4.3, 3.1"}}, "routes_in_r²SCAN+rVV10": {"barrier for hopping, in the easiest direction": "Routes of this height span the whole plane. On the corrected potential one of them has 2 moves, of 2.0 and 2.0 Å, and advances by (1.8, 3.0) Å."}, "sites_and_saddles_in_r²SCAN+rVV10": {"lowest site": {"place": "the site above a chalcogen of the lower plane", "nearest_neighbours_A": "1 S at 2.27, 2 S at 2.29", "height_over_the_clean_slab's_outermost_atom_A": 1.19, "most_displaced_atom_of_the_slab": "S, by 0.10 Å", "adatom's_Bader_charge_e": 0.54, "adatom's_Hirshfeld_moment_muB": 0.04, "cell's_moment_muB": 0.5, "highest_filled_and_lowest_empty_level_at_the_sampled_k_points_from_the_vacuum_eV": {"HSE06+D3(BJ)": [-4.77, -4.59]}, "atoms_around_the_adatom_A": "Cu 0.00 0.00 0.00; S -1.72 -0.99 -1.11; S 1.73 -1.00 -1.11; S 0.00 2.00 -1.11; Pt 0.00 -2.04 -2.41; Pt -1.77 1.02 -2.41; Pt 1.77 1.02 -2.41; S 0.00 0.00 -3.66"}, "saddle of the hop": {"energy_over_the_lowest_site_eV": 0.26, "place": "0.5 Å from the site above Pt", "nearest_neighbours_A": "2 S at 2.21, 1 Pt at 2.67", "height_over_the_clean_slab's_outermost_atom_A": 1.29, "most_displaced_atom_of_the_slab": "Pt, by 0.10 Å", "adatom's_Bader_charge_e": 0.52, "adatom's_Hirshfeld_moment_muB": 0.0, "adatom's_rough_share_of_the_motion_along_the_path": 0.9, "atoms_around_the_adatom_A": "Cu 0.00 0.00 0.00; S 1.35 1.22 -1.25; S -0.38 -1.78 -1.25; Pt -0.39 0.23 -2.63; S -2.11 1.22 -1.29; S 3.15 -1.82 -1.25; Pt 3.14 0.21 -2.50; Pt 1.39 -2.82 -2.50; S 1.40 -0.81 -3.79"}, "other site 1": {"energy_over_the_lowest_site_eV": 0.204, "place": "the site above Pt", "nearest_neighbours_A": "3 S at 2.30, 1 Pt at 2.60", "height_over_the_clean_slab's_outermost_atom_A": 1.19, "most_displaced_atom_of_the_slab": "Pt, by 0.16 Å", "adatom's_Bader_charge_e": 0.56, "adatom's_Hirshfeld_moment_muB": 0.02, "cell's_moment_muB": 0.5, "atoms_around_the_adatom_A": "Cu 0.00 0.00 0.00; S -1.71 0.99 -1.18; S 0.00 -1.97 -1.18; S 1.71 0.99 -1.18; Pt 0.00 0.00 -2.60; S -3.53 -2.04 -1.18; S 0.00 4.08 -1.18; S 3.53 -2.04 -1.18; S -1.80 -1.04 -3.74; S 0.00 2.08 -3.74; S 1.80 -1.04 -3.74; Pt -3.53 -0.02 -2.43; Pt -1.75 3.07 -2.43; Pt -1.78 -3.05 -2.43; Pt 1.75 3.07 -2.43; Pt 1.78 -3.05 -2.43; Pt 3.53 -0.02 -2.43"}}, "clean_surface": {"band_edges_on_a_Γ_centred_3x3_mesh_from_the_vacuum_eV": {"r²SCAN+rVV10": [-6.68, -4.6], "HSE06+D3(BJ)": [-7.04, -4.33]}, "the_same_at_the_k_points_of_the_adatom's_runs,_which_can_miss_the_edges": {"r²SCAN+rVV10": [-6.68, -4.6], "HSE06+D3(BJ)": [-7.08, -4.33]}}, "free_atom": {"moment_muB": {"r²SCAN+rVV10": 1.0, "rev-vdW-DF2": 1.0, "PBEsol": 1.0, "HSE06+D3(BJ)": 1.0}}, "notes_on_the_results": {"doubts": ["In r²SCAN+rVV10 the lowest site, saddle of the hop and other site 1 have partly filled or nearly touching levels, so the energy and moment there may depend on the cell and the k-mesh, and no polaron was sought.", "For the saddle of the hop, the program warned in HSE06+D3(BJ) that the state's uneven filling of the k-points may be an artefact of exact exchange.", "In HSE06+D3(BJ) the saddle of the hop has partly filled or nearly touching levels, so the energy and moment there may depend on the cell and the k-mesh, and no polaron was sought."]}, "run_times": ["r²SCAN+rVV10 scan of a sheet's lattice constant in the DFT code (3 atoms): 19 s on 8 vCPUs (AMD EPYC).", "r²SCAN+rVV10 relaxation of a clean slab (48 atoms): 124 s on 16 vCPUs (AMD EPYC).", "search for sites and paths on the learned potential PET-MAD-S v1.6.0 (49 atoms): 57 s on 8 vCPUs (AMD EPYC).", "r²SCAN+rVV10 single points that steer the search in the DFT code, 3 runs (49 atoms): 122 to 388 s each on 16 vCPUs (Intel Xeon).", "search for sites and paths on the learned potential PET-MAD-S v1.6.0, corrected to the DFT points so far, 4 runs (49 atoms): 71 to 126 s each on 8 vCPUs (AMD EPYC, Intel Xeon).", "r²SCAN+rVV10 points that settle a minimum, and its search for lower states, in the DFT code, 2 runs (49 atoms): 542 to 706 s each on 16 vCPUs (AMD EPYC, Intel Xeon).", "r²SCAN+rVV10 points that settle a saddle, and its search for lower states, in the DFT code (49 atoms): 1,333 s on 16 vCPUs (AMD EPYC).", "r²SCAN+rVV10 single point of a clean slab, with the search for lower states, in the DFT code (48 atoms): 245 s on 16 vCPUs (AMD EPYC 9755).", "r²SCAN+rVV10 states of a free atom in the DFT code (1 atoms): 40 s on 8 vCPUs (AMD EPYC).", "r²SCAN+rVV10 single point of a clean slab, for its band edges, in the DFT code (48 atoms): 8 s on one H100.", "r²SCAN+rVV10 single points for the adatom's vibrations in the DFT code, 2 runs (49 atoms): 194 to 435 s each on 16 vCPUs (AMD EPYC 9755).", "rev-vdW-DF2 scan of a sheet's lattice constant in the DFT code (3 atoms): 51 s on 8 vCPUs (Intel Xeon).", "rev-vdW-DF2 relaxation of a clean slab, 2 runs (48 atoms): 15 to 245 s each on 16 vCPUs (Intel Xeon).", "rev-vdW-DF2 single point of a clean slab, with the search for lower states, in the DFT code (48 atoms): 75 s on 16 vCPUs (AMD EPYC 9755).", "rev-vdW-DF2 states of a free atom in the DFT code (1 atoms): 23 s on 8 vCPUs (AMD EPYC).", "rev-vdW-DF2 points that settle a minimum, and its search for lower states, in the DFT code, 2 runs (49 atoms): 106 to 255 s each on 16 vCPUs (AMD EPYC, Intel Xeon).", "rev-vdW-DF2 points that settle a saddle, and its search for lower states, in the DFT code (49 atoms): 270 s on 16 vCPUs (AMD EPYC).", "PBEsol scan of a sheet's lattice constant in the DFT code (3 atoms): 34 s on 8 vCPUs (Intel Xeon).", "PBEsol relaxation of a clean slab, 2 runs (48 atoms): 13 to 53 s each on 16 vCPUs (AMD EPYC, Intel Xeon).", "PBEsol single point of a clean slab, with the search for lower states, in the DFT code (48 atoms): 61 s on 16 vCPUs (AMD EPYC 9755).", "PBEsol states of a free atom in the DFT code (1 atoms): 11 s on 8 vCPUs (AMD EPYC).", "PBEsol points that settle a minimum, and its search for lower states, in the DFT code, 2 runs (49 atoms): 94 to 167 s each on 16 vCPUs (Intel Xeon).", "PBEsol points that settle a saddle, and its search for lower states, in the DFT code (49 atoms): 419 s on 16 vCPUs (Intel Xeon).", "HSE06+D3(BJ) single point of a clean slab, with the search for lower states, in the DFT code (48 atoms): 33 s on one H100.", "HSE06+D3(BJ) states of a free atom in the DFT code (1 atoms): 22 s on 8 vCPUs (AMD EPYC).", "HSE06+D3(BJ) single point of a clean slab, for its band edges, in the DFT code (48 atoms): 9 s on one H100.", "HSE06+D3(BJ) single points, with the search for lower states, in the DFT code (49 atoms): 95 s on one H100."]}